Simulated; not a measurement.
{"formula": "Cu2SiS3", "space_group": "Cc", "property": "core-level shift in X-ray photoemission", "of": {"line": "Cu 2p", "reference": "copper, in space group 225"}, "method": {"name": "r²SCAN without spin–orbit coupling, with a core electron taken out of one atom in a supercell of 60 atoms, and the valence electrons relaxed (ΔSCF). Our own script subtracts the reference crystal's result", "program": "VASP 6.6.1, with our DFT code and pydefect 0.10.1 for a charged supercell's images", "known_error": "In our tests on 31 lines of mostly covalent crystals with a gap and no oxygen or halogen, it missed the measured shifts by 0.3 eV on average, usually too high, and by about 0.9 in diamond, AlN and ZnS, while in ionic oxides most shifts were about 1 eV too high."}, "notes": ["The hole leaves the supercell charged. The screening part includes a correction of +0.26 eV for its periodic images, with the electrons' permittivity of 7.7 to 8.1 that our DFT code gives in r²SCAN.", "Counted from the valence band's top, as the known error's measurements of such crystals are too, a shift tells as much of that top as of the atom's charge. Counted from the Fermi level, as most spectra are, the line would lie higher by up to that top's real distance from the conduction band. The top is r²SCAN's, whose error differs between kinds of state, so a small shift between two crystals with unlike tops may be the functional's.", "The sites of Cu are numbered as the structure lists them, and a value without a site is the mean over its atoms.", "A positive shift is a higher binding energy than the reference's. The initial-state part is from the level's depth in the ground state, and the screening part is positive where the hole is screened less well than in the reference. Satellites, vibrations and surfaces are left out.", "The level's depth is from the crystal's own cell, and the screening part from two runs of the supercell with the same settings, with the hole and without. There the hole's atom is a species of its own, and the others may have softer PAW files.", "The reference was calculated at its measured structure.", "The remaining notes are on the crystal's structure and ground state.", "r²SCAN puts Cu's and Ag's filled d levels too high, so such a compound's gap is typically 0.6 to 1.1 eV too narrow, and can close."], "structure": {"cell": {"a": 6.308, "b": 11.102, "c": 6.288, "beta": 108.31}, "sites": [["Cu", "4a", 0, 0.0875, 0], ["Cu", "4a", 0.0003, 0.2551, 0.4978], ["Si", "4a", 0.0216, 0.4152, 0.0203], ["S", "4a", 0.3716, 0.4158, 0.117], ["S", "4a", 0.3824, 0.2387, 0.6178], ["S", "4a", 0.3868, 0.0757, 0.1448]], "relaxed_in": "r²SCAN", "starting_structure": "a calculated one from the Materials Project"}, "values": {"binding_energy_from_the_valence_band_top_eV": 932.5, "binding_energy_shift_eV": -0.2, "initial_state_part_eV": -1.22, "screening_part_eV": 1.02, "binding_energy_from_the_valence_band_top_by_site_eV": {"Cu1": 932.49, "Cu2": 932.51}, "binding_energy_shift_by_site_eV": {"Cu1": -0.21, "Cu2": -0.19}, "initial_state_part_by_site_eV": {"Cu1": -1.25, "Cu2": -1.2}, "screening_part_by_site_eV": {"Cu1": 1.03, "Cu2": 1.01}, "counted_from": "the valence band's top", "reference_counted_from": "the Fermi level"}, "ground_state": {"method": "r²SCAN", "program": "our DFT code", "energy_above_hull_meV_per_atom": 6, "magnetic_order": "none"}, "run_times": {"this_property": ["Our DFT code, r²SCAN DFPT permittivity and Born charges with their ground state (12 atoms, 96 k-points, 384-point k-mesh for the field's response in a reduced basis): 6.8 min on 16 vCPUs (Intel Xeon).", "pydefect, image-charge correction: 2 s on 4 vCPUs (Intel Xeon).", "Its runs, timed or not, include those on its reference."]}}